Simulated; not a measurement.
{"formula": "BaPt2SnSb", "space_group": "P2_1/m", "property": "electric field gradients and quadrupole couplings", "method": {"name": "r²SCAN", "program": "dft", "known_error": "These runs use's own PAW data, which differ from the ground state's."}, "notes": ["The gradients are for atoms at rest. Vzz is the tensor's principal value of largest size. A coupling is the size of eQVzz/h, for the isotope's tabulated quadrupole moment Q (Stone, IAEA, INDC(NDS)-0833, 2021). A site's number counts its element's sites in the structure's order.", "Spin–orbit coupling is left out, which can move the gradients at and beside Pt, Sn and Sb. In our tests it moved some heavy elements' by next to nothing, and Bi's in Bi₂Se₃ by over half."], "caution": "Some of these results are doubtful; see the notes after them.", "structure": {"cell": {"a": 4.937, "b": 4.807, "c": 10.29, "beta": 92.5}, "sites": [["Ba", "2e", 0.2384, 0.25, 0.2496], ["Pt", "2e", 0.2636, 0.25, 0.6194], ["Pt", "2e", 0.8156, 0.25, 0.0034], ["Sn", "2e", 0.3017, 0.25, 0.8894], ["Sb", "2e", 0.7535, 0.25, 0.5019]], "relaxed_in": "r²SCAN", "starting_structure": "a calculated one from the Open Quantum Materials Database"}, "values": {"sites": {"Ba": {"Vzz_1e21_V_per_m2": -3.33, "asymmetry": 0.8, "isotope": "137Ba", "quadrupole_coupling_size_MHz": 19.0, "highest_NQR_line_MHz": 10.5}, "Pt1": {"Vzz_1e21_V_per_m2": 4.86, "asymmetry": 0.21, "Vzz_axis": "at 87° to its shortest bond (to Sb)"}, "Pt2": {"Vzz_1e21_V_per_m2": 25.7, "asymmetry": 0.3, "Vzz_axis": "at 68° to its shortest bond (to Sn)"}, "Sn": {"Vzz_1e21_V_per_m2": 5.81, "asymmetry": 0.88}, "Sb": {"Vzz_1e21_V_per_m2": -19.5, "asymmetry": 0.32, "isotope": "121Sb", "quadrupole_coupling_size_MHz": 256, "highest_NQR_line_MHz": 75.2}}}, "ground_state": {"method": "r²SCAN", "program": "dft", "energy_above_hull_meV_per_atom": 18, "magnetic_order": "none"}, "notes_on_the_results": {"notes": ["By Löwdin's projections in the DFT code, Pt1's d orbitals hold 9.07 electrons, and dxy + dx²−y² − (dxz + dyz)/2 − dz² is +0.05, with z along the axis of Vzz; Pt2's d orbitals hold 9.13 electrons, and dxy + dx²−y² − (dxz + dyz)/2 − dz² is −0.11, with z along the axis of Vzz. These counts move charge from anions to cations, so they compare only between sites with like neighbours, and to about 0.03 electron. A positive imbalance makes Vzz more positive, but uneven p orbitals, which aren't counted, often outweigh it.", "The gradient at Pt1 and Pt2 is what is left of large parts that cancel.", "At Ba, Sn and Sb, a coarser mesh of k-points may change the gradient by up to a quarter, or by 0.04 × 10²¹ V/m² where it is small.", "We haven't compared a gradient at Pt1 and Pt2 with measurement, so the known error doesn't cover it.", "Where the asymmetry is near 1, Vzz's sign and axis say little.", "The remaining notes are on the crystal's structure and ground state.", "Another structure of this formula, one from OQMD in space group P2_1/m too but with its atoms arranged differently, lies 15 meV per atom below the crystal."]}, "run_times": {"this_property": ["r²SCAN single point with electric field gradients (10 atoms, 1,690 k-points): 2.1 min on 16 vCPUs (Intel Xeon).", "r²SCAN single point with electric field gradients on a coarser k-mesh as a check (10 atoms, 800 k-points): 2.2 min on 4 vCPUs (Intel Xeon).", "r²SCAN single point (10 atoms, 360 k-points): 16 s on 16 vCPUs (AMD EPYC).", "Together these used 48 vCPU-minutes."]}}